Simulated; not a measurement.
{"formula": "Cs2TiI5", "space_group": "I4mm", "property": "refractive index and optical absorption", "method": {"name": "r²SCAN+U+rVV10 by independent particles, moved to HSE06's gap, without excitons, local fields, phonons or spin–orbit coupling", "program": "dft", "known_error": "We have no test on magnets, and in our tests on 54 other crystals with direct gaps over 1.2 eV, it missed the refractive index measured below the gap by 3% on average."}, "notes": ["In a magnet one shift for all transitions is crude, and those within an ion's own shell, which colour many such crystals, are missing. If p, d or f levels of I form a band edge, spin–orbit coupling mixes them, which can brighten a weak or forbidden transition, though not one that parity forbids.", "The onsets share the error of HSE06's gap. In our tests on 44 magnetic insulators of 3d metals, HSE06 missed the measured gap, mostly an edge of absorption, by 0.7 eV on average, and was usually too wide.", "The remaining notes are on the crystal's structure and ground state.", "In our tests on five chlorides and bromides, the gap in r²SCAN with a U was up to 1.5 eV too narrow.", "r²SCAN+U+rVV10 can choose the wrong magnetic order, or give one to a crystal that really has none.", "A U can give moments to a compound with one d electron that really has none, as it does the metal SrVO₃, and VO₂, whose ions really pair."], "values": {"refractive_index_at_long_wavelengths": 1.9, "electronic_permittivity": 3.6, "refractive_index_at_589_nm": 1.98, "refractive_index_at_589_nm_by_polarisation": {"across c": 1.98, "along c": 1.99}, "birefringence_at_long_wavelengths": 0.003, "birefringence_at_589_nm": 0.011, "abbe_number": null, "onset_of_direct_absorption_at_1_per_μm_eV": 3.18, "onset_above_band_gap_eV": 0.6, "onset_of_direct_absorption_at_10_per_μm_eV": 3.54, "direct_absorption_at_589_nm_per_μm": 0, "efficiency_of_an_ideal_solar_cell_0.5_μm_thick_by_direct_absorption_percent": 2.9}, "structure": {"cell": {"a": 8.594, "c": 10.374}, "sites": [["Cs", "4b", 0, 0.5, 0], ["Ti", "2a", 0, 0, 0.1983], ["I", "2a", 0, 0, 0.9479], ["I", "8c", 0.2257, 0.2257, 0.2518]], "relaxed_in": "r²SCAN+U+rVV10 (U = 1.4 eV on Ti)", "starting_structure": "a calculated one from the Alexandria database"}, "ground_state": {"method": "r²SCAN+U+rVV10", "program": "dft", "energy_above_hull_meV_per_atom": 61, "magnetic_order": "antiferromagnetic"}, "notes_on_the_results": {"notes": ["Every transition is moved up by 0.83 eV, which makes the least direct gap 2.66 eV, as in HSE06. The band gap in HSE06 is 2.58 eV, and without phonons nothing is absorbed between the two.", "The transition across r²SCAN+U+rVV10's least direct gap is forbidden or nearly so: its Kane energy 2|p|²/m is under 0.01 eV. The first transition at that point whose mean Kane energy is 1 eV or more lies 2.39 eV higher.", "Direct absorption that is under 1 per μm, but can still matter in a thick piece, begins at the least direct gap of 2.66 eV.", "The polarisations' onsets lie close together: their spread, from where one reaches 1 per μm to where all do, is 0.03 eV.", "Up to 10 eV, the mean ε₂, smoothed by 0.1 eV, has peaks of 2.0 at 3.9 eV, 2.2 at 4.5 eV, 3.1 at 5.2 eV and 4.7 at 8.4 eV.", "The mean index rises by 0.0809 from 656 to 486 nm, for an Abbe number of 12.2, which doesn't count, since the crystal absorbs at or near those wavelengths.", "Sunlight (AM1.5G) offers 5.3 mA/cm² above the band gap of 2.58 eV, of which a film 500 nm thick on a mirror, with no reflection at its front, absorbs 1.4 by direct transitions. With only the radiative loss of a perfect absorber with that gap, a film's efficiency would be 2.9%.", "The remaining notes are on the crystal's structure and ground state.", "The spins lie 8.0 Å or more apart and hardly couple, so they would be paramagnetic at all but the lowest temperatures."]}, "run_times": {"this_property": ["HSE06 single point with band energies (16 atoms, 8 k-points, bands at 3 k-points, spin-polarised): 72 s on 16 vCPUs (Intel Xeon).", "r²SCAN+U+rVV10 single point with independent-particle optics (16 atoms, 54 k-points, 249 bands, k·p interpolation between the k-points, spin-polarised): 3.3 min on 16 vCPUs (Intel Xeon).", "r²SCAN+U+rVV10 single point with independent-particle optics (16 atoms, 54 k-points, 1 k-point for the optics, 49 empty bands, spin-polarised): 80 s on 16 vCPUs (Intel Xeon).", "Together these used 93 vCPU-minutes."]}}